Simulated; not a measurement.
{"formula": "Y3Ni2Sn4", "space_group": "C2/m", "property": "orbital make-up of the electronic states", "method": {"name": "r²SCAN, with Löwdin's projections of the states", "program": "our DFT code", "known_error": "In our tests on 61 crystals, our DFT code and VASP agreed within 0.05 eV on a centre and 1 point on a share nine times in ten, but another choice of orbitals often changes a share by 10 to 60% of itself, and typically moves a centre by 0.1 eV, or by 0.3 for an early metal's d and 0.7 for a metal's p."}, "notes": ["Our DFT code projects the states on free atoms' orbitals, made orthogonal by Löwdin's method, and our own script averages over energy, so counts and shares are approximate.", "A shell's centre is the mean energy of the middle 80% of its filled states, over all its element's atoms, and its marks are the means around their 10% and 90% points. Its count includes its share of the bonds, so a formally empty shell has one too.", "Energies are from the Fermi level, and states are counted down to −12 eV, or −17 for Y 4d, Sn 5s and Sn 5p. A shell may have gaps between its marks, so its centre is a mean and needn't be a level. Weight in a distant band can pull a mark far out, and the centre too.", "Densities of states are of both spins, and are converged to about 5%, except beside narrow peaks and in dips. Those at the Fermi level are averaged over about 0.1 eV, so beside a steep edge they take in its tail.", "The rest of the states lies in shells that aren't named, such as most elements' outer s, or in no orbital, as between the atoms. Most metals' empty p shells aren't projected on, so their neighbours' counts and shares take in part of that weight.", "The d shell of Y is wide enough to take in part of the neighbours' states, so its weight in the filled states and at the Fermi level can be too high.", "These states are calculated without spin–orbit coupling, which would split Sn 5p."], "values": {"filled_shells": {"Y 4d": {"electrons_per_atom": 2.1, "centre_eV": -2.28, "lower_mark_eV": -6.8, "upper_mark_eV": -0.4}, "Ni 3d": {"electrons_per_atom": 8.9, "centre_eV": -1.8, "lower_mark_eV": -2.9, "upper_mark_eV": -0.8}, "Sn 5s": {"electrons_per_atom": 1.4, "centre_eV": -7.77, "lower_mark_eV": -9.5, "upper_mark_eV": -4.0}, "Sn 5p": {"electrons_per_atom": 3.0, "centre_eV": -2.79, "lower_mark_eV": -5.6, "upper_mark_eV": -0.8}}, "states_at_the_fermi_level_per_eV_per_atom": 0.51, "mean_states_per_eV_per_atom_in_ranges_from_the_fermi_level": {"−1.5 to 0 eV": 0.91, "−0.3 to 0 eV": 0.5, "0 to 0.3 eV": 0.47, "0 to 1.5 eV": 0.4}, "shares_at_the_fermi_level_percent": {"Y 4d": 41, "Ni 3d": 31, "Sn 5p": 22, "Sn 5s": 2, "the rest": 5}, "states_at_the_fermi_level_per_eV_per_atom_of_its_element": {"Y 4d": 0.62, "Ni 3d": 0.71, "Sn 5s": 0.018, "Sn 5p": 0.26}}, "structure": {"cell": {"a": 11.314, "b": 4.382, "c": 8.496, "beta": 105.03}, "sites": [["Y", "2a", 0, 0, 0], ["Y", "4i", 0.3715, 0, 0.3133], ["Ni", "4i", 0.2948, 0, 0.6072], ["Sn", "4i", 0.0877, 0, 0.3877], ["Sn", "4i", 0.2962, 0, 0.9128]], "relaxed_in": "r²SCAN", "starting_structure": "a calculated one from the Alexandria database"}, "ground_state": {"method": "r²SCAN", "program": "our DFT code", "energy_above_hull_meV_per_atom": 9, "magnetic_order": "none"}, "notes_on_the_results": {"notes": ["Within 1.5 eV of the Fermi level the density of states, per eV and atom and averaged over about 0.1 eV, is highest (1.65) at −1.45 eV. It stays above half of that from −2.88 to −0.93 eV, which reaches beyond those 1.5 eV. Within 1.5 eV of the Fermi level it is lowest (0.27) at +1.35 eV."]}, "run_times": {"this_property": ["Our DFT code, r²SCAN single point with density of states (9 atoms, 405 k-points, 2,048-point k-mesh for the density of states): 52 s on 16 vCPUs (AMD EPYC)."]}}